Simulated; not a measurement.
{"formula": "Na2PtS2", "space_group": "Cmc2_1", "property": "phonon spectrum", "method": {"name": "harmonic phonons by finite displacements in r²SCAN", "program": "The DFT code for the forces and phonopy 4.13 for the interpolation, with our own scripts for the force constants and sums", "known_error": "In our tests of r²SCAN on insulators without moments, the highest optical frequency at Γ, without any longitudinal shift, was typically 1.3% from the measured one (91 crystals) and the entropy at 298 K 1.2% (62), with nine in ten within about 6 and 4%, but one soft polar mode was 30% too low."}, "notes": ["The force constants are from frozen waves at 6 distinct wavevectors, on a superlattice that is at least 7 Å across.", "The LO–TO splitting is from Born charges and ε∞ found by perturbation theory with r²SCAN.", "The optical frequencies at Γ are without the shift of the longitudinal modes.", "On a superlattice under 10 Å across the displacements may be off by 5% or more, since it has few of the long waves on which they rest.", "The sums over the modes are given whether or not the crystal survives to each temperature, and leave out anharmonicity and thermal expansion.", "An instability between the calculated wavevectors could be missed, as could a weak one to a uniform strain.", "The Debye temperature is that of a Debye spectrum with the same mean frequency, and can lie far from the usual one, which rests on the sound waves.", "The dispersion's lines are in the reciprocal axes of the conventional cell, and run from Γ up to the wave that doubles the primitive cell. A point with * is interpolated, which is least sure for the lowest branches, and can make a real mode imaginary. At ζ = 0 the longitudinal modes have their shift for that direction. On a superlattice under 10 Å across, a low mode with * can be off by half or more, as one was in our test of HfVGe.", "Wavevectors q are in the reciprocal axes of the conventional cell. After ≡ comes the shortest equivalent one.", "The values leave out spin–orbit coupling.", "The remaining notes are on the crystal's structure and ground state.", "The gap in r²SCAN is typically 20 to 30% too narrow, by our tests."], "values": {"has_imaginary_modes": false, "highest_frequency_cm-1": 357, "optical_frequencies_at_gamma_cm-1": [29, 47, 66, 89, 99, 103, 109, 114, 125, 125, 127, 156, 166, 169, 173, 189, 206, 226, 232, 302, 304, 305, 312, 312, 312, 353, 356], "highest_longitudinal_frequency_at_gamma_cm-1": 357, "frequencies_at_zone_boundary_cm-1": {"q = (0, 0, 1/2)": [20, 20, 30, 30, 47, 47, 99, 99, 101, 101, 125, 125, 139, 139, 163, 163, 171, 171, 195, 195, 234, 234, 305, 305, 312, 312, 313, 313, 355, 355], "q = (1, 0, 0) ≡ (0, 1, 0)": [40, 41, 48, 50, 71, 75, 97, 97, 98, 110, 119, 119, 121, 121, 152, 160, 180, 184, 209, 217, 226, 237, 303, 304, 305, 308, 312, 316, 354, 354], "q = (1, 0, 1/2) ≡ (0, 1, 1/2)": [45, 45, 45, 45, 76, 76, 93, 93, 98, 98, 120, 120, 132, 132, 154, 154, 182, 182, 213, 213, 230, 230, 304, 304, 306, 306, 314, 314, 354, 354], "q = (1/2, 1/2, 0)": [85, 87, 94, 97, 105, 109, 111, 116, 137, 143, 145, 150, 156, 166, 171, 176, 183, 187, 193, 197, 201, 209, 290, 291, 308, 315, 317, 321, 348, 349], "q = (1/2, 1/2, 1/2)": [86, 86, 94, 94, 107, 107, 114, 114, 141, 141, 149, 149, 158, 158, 172, 172, 186, 186, 193, 193, 207, 207, 290, 290, 311, 311, 320, 320, 348, 348]}, "dispersion_cm-1": {"(ζ, 0, 0)": {"ζ = 0": [0, 0, 0, 29, 47, 66, 89, 99, 109, 112, 114, 125, 127, 136, 156, 166, 169, 173, 189, 206, 226, 232, 302, 305, 307, 312, 312, 344, 353, 356], "ζ = 1/2*": [85, 86, 94, 96, 104, 107, 113, 120, 139, 140, 145, 149, 159, 168, 170, 171, 186, 186, 193, 197, 200, 210, 290, 291, 308, 315, 317, 321, 347, 349], "ζ = 1": [40, 41, 48, 50, 71, 75, 97, 97, 98, 110, 119, 119, 121, 121, 152, 160, 180, 184, 209, 217, 226, 237, 303, 304, 305, 308, 312, 316, 354, 354]}, "(0, ζ, 0)": {"ζ = 0": [0, 0, 0, 29, 47, 66, 89, 99, 103, 109, 114, 125, 125, 135, 156, 169, 172, 175, 189, 208, 232, 261, 302, 304, 305, 312, 312, 319, 353, 356], "ζ = 1/2*": [27, 30, 40, 50, 54, 58, 98, 101, 101, 103, 114, 122, 123, 134, 156, 162, 177, 186, 191, 206, 230, 253, 303, 304, 305, 312, 314, 314, 353, 356], "ζ = 1": [40, 41, 48, 50, 71, 75, 97, 97, 98, 110, 119, 119, 121, 121, 152, 160, 180, 184, 209, 217, 226, 237, 303, 304, 305, 308, 312, 316, 354, 354]}, "(0, 0, ζ)": {"ζ = 0": [0, 0, 0, 29, 47, 66, 93, 99, 103, 109, 125, 125, 127, 146, 159, 166, 169, 173, 189, 206, 226, 239, 304, 305, 312, 312, 312, 315, 353, 357], "ζ = 1/4*": [11, 16, 24, 26, 43, 61, 95, 100, 103, 105, 125, 125, 132, 144, 161, 165, 169, 173, 191, 202, 229, 238, 304, 305, 312, 312, 312, 314, 354, 356], "ζ = 1/2": [20, 20, 30, 30, 47, 47, 99, 99, 101, 101, 125, 125, 139, 139, 163, 163, 171, 171, 195, 195, 234, 234, 305, 305, 312, 312, 313, 313, 355, 355]}}, "density_of_states": {"bin_width_cm-1": 20, "percent_of_modes": [0, 1, 4, 6, 8, 9, 10, 12, 9, 8, 6, 2, 0, 0, 5, 10, 6, 6]}, "mean_frequency_cm-1": 185, "mean_frequency_by_element_cm-1": {"Na": 150, "Pt": 119, "S": 254}, "debye_temperature_of_the_mean_frequency_K": 355, "widest_gap_cm-1": 28, "branch_groups": [{"branches": 22, "range_cm-1": [0, 261], "kinetic_energy_percent": {"Na": 54, "Pt": 25, "S": 21}}, {"branches": 8, "range_cm-1": [289, 357], "kinetic_energy_percent": {"S": 91}}], "zero_point_energy_meV_per_atom": 34.4, "vibrational_free_energy_meV_per_atom": {"50 K": 34, "100 K": 30, "200 K": 12, "298 K": -16, "600 K": -146, "1000 K": -377}, "vibrational_entropy_J_per_K_mol_atoms": {"50 K": 3.4, "100 K": 10.7, "200 K": 23.4, "298 K": 32.2, "600 K": 48.9, "1000 K": 61.5}, "isochoric_heat_capacity_J_per_K_mol_atoms": {"50 K": 6.7, "100 K": 14.7, "200 K": 21.1, "298 K": 23.0, "600 K": 24.4, "1000 K": 24.8}, "isochoric_specific_heat_at_298_K_J_per_g_K": 0.378, "mean_on_site_force_constant_N_per_m": {"Na": 33, "Pt": 234, "S": 137}, "rms_displacement_along_one_axis_at_298_K_Å": {"Na": 0.142, "Pt": 0.087, "S": 0.102}, "rms_displacement_along_one_axis_at_0_K_Å": {"Na": 0.073, "Pt": 0.032, "S": 0.052}, "rms_displacement_by_axis_at_298_K_Å": {"Na": {"a": 0.142, "b": 0.132, "c": 0.15}, "Pt": {"a": 0.073, "b": 0.095, "c": 0.092}, "S": {"a": 0.087, "b": 0.115, "c": 0.102}}}, "structure": {"cell": {"a": 3.56, "b": 10.368, "c": 10.844}, "sites": [["Na", "4a", 0, 0.0676, 0], ["Na", "4a", 0, 0.3282, 0.2156], ["Pt", "4a", 0, 0.3647, 0.8772], ["S", "4a", 0, 0.0506, 0.2593], ["S", "4a", 0, 0.2198, 0.4955]], "relaxed_in": "r²SCAN", "starting_structure": "a calculated one from the Materials Project"}, "ground_state": {"method": "r²SCAN", "program": "dft", "energy_above_hull_meV_per_atom": 0, "magnetic_order": "none"}, "notes_on_the_results": {"notes": ["The zone's boundary is listed only where a wave doubles the cell. The softest mode there has 66% of its kinetic energy on Pt, 21% on S and 13% on Na, and moves the atoms mostly along a."]}, "run_times": {"this_property": ["r²SCAN single point, 21 runs (10 atoms, 128 k-points): 19 to 29 s each on 4 vCPUs (AMD EPYC), summing to 8.0 min.", "r²SCAN single point, 60 runs (20 atoms, 64 k-points): 11 to 25 s each on 16 vCPUs, summing to 14 min.", "r²SCAN DFPT permittivity and Born charges with their ground state (10 atoms, 80 k-points, further k-points of its own for the field's response): 24 s on 16 vCPUs (AMD EPYC).", "phonopy, phonon spectrum and thermal properties from given force constants (10 atoms): 2 s on 4 vCPUs (AMD EPYC).", "phonopy, phonon density of states from given force constants (10 atoms): 2 s on 4 vCPUs (AMD EPYC).", "phonopy, phonon dispersion from given force constants (10 atoms): 2 s on 4 vCPUs (AMD EPYC).", "Together these used 4.4 vCPU-hours."]}}